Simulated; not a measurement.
{"formula": "Ba7Cl2F12", "space_group": "P-6", "property": "piezoelectric response", "method": {"name": "r²SCAN, from the Berry phases and stresses of strained cells, the Born charges and the vibrations at Γ, at 0 K", "program": "dft", "known_error": "In our tests of r²SCAN on three crystals like wurtzite, d₃₃ was 2 to 20% from the measured one, and a soft crystal's coefficients, or those whose electrons' and atoms' parts largely cancel, can be much further off."}, "notes": ["The coefficients are the independent ones of one domain, in Voigt's notation, with x along a and y in the plane of a and b. e is for a held strain, and d for a free crystal. Both change sign in the inverted crystal.", "The remaining notes are on the crystal's structure and ground state.", "The gap of a halide in r²SCAN is typically 25 to 35% too narrow, by our tests."], "values": {"largest_longitudinal_e_C_per_m2": 0.19, "largest_longitudinal_d_pC_per_N": 3.9, "largest_shear_d_pC_per_N": 7.7, "size_of_hydrostatic_d_pC_per_N": 0.0, "largest_longitudinal_g_mV_m_per_N": 45.8, "largest_thickness_coupling_k2_percent": 0.4, "largest_shear_thickness_coupling_k2_percent": 1.7, "largest_clamped_film_e31f_C_per_m2": 0.28, "largest_harvesting_figure_GPa": 0.91, "e_C_per_m2": {"e11": 0.15, "e22": 0.1}, "d_pC_per_N": {"d11": 3.2, "d22": 2.2}, "elastic_constants_GPa": {"C11": 93.6, "C12": 45.6, "C13": 39.5, "C33": 89.4, "C44": 24.7}}, "structure": {"cell": {"a": 10.638, "c": 4.166}, "sites": [["Ba", "1a", 0, 0, 0], ["Ba", "3j", 0.409, 0.1095, 0], ["Ba", "3k", 0.1128, 0.7112, 0.5], ["Cl", "1c", "1/3", "2/3", 0], ["Cl", "1f", "2/3", "1/3", 0.5], ["F", "3j", 0.1217, 0.2767, 0], ["F", "3j", 0.4314, 0.3688, 0], ["F", "3k", 0.0494, 0.4358, 0.5], ["F", "3k", 0.2159, 0.1179, 0.5]], "relaxed_in": "r²SCAN", "starting_structure": "a calculated one from the Materials Project"}, "ground_state": {"method": "r²SCAN", "program": "dft", "energy_above_hull_meV_per_atom": 2, "magnetic_order": "none"}, "notes_on_the_results": {"notes": ["The longitudinal e is largest in size along (x, y, z) = (0.66, 0.75, 0.00), at −0.19 C/m². Of that, +0.03 comes from the electrons with the atoms held, and −0.22 from the atoms' shifts.", "A plate's most nearly longitudinal thickness vibration has a coupling k² of up to 0.4%, with the plate's normal along (x, y, z) = (0.66, 0.75, 0.00). Along it, the static permittivity with the cell held is 9.4, and the stiffness against stretching is 94 GPa. A shear thickness vibration's k² is up to 1.7%, with the normal along (x, y, z) = (0.20, 0.98, 0.00). Its motion is along (x, y, z) = (0.98, −0.20, 0.00), with an e of 0.19 C/m² in size and a stiffness at zero field of 24.0 GPa. The static permittivity along that normal is 9.4.", "In a film that its substrate holds in the plane, the transverse coefficient e₃₁,f, which is the charge on its faces for a stretch in the plane, is up to 0.28 C/m² in size, with the film's normal along (x, y, z) = (0.66, 0.75, 0.00). With that normal, e₃₁,f is +0.28 C/m² for a stretch along (x, y, z) = (0.75, −0.66, 0.00), against +0.08 for one across that. Of the +0.28, −0.04 comes from the electrons with the atoms held, and +0.32 from the atoms' shifts. The harvesting figure e₃₁,f²/ε is up to 0.91 GPa, with the normal along (x, y, z) = (0.66, 0.75, 0.00), where the film's relative permittivity is 9.4.", "In size, the largest longitudinal d is 3.9 pC/N, along (x, y, z) = (0.66, 0.75, 0.00). The largest voltage coefficient g of a plate with electrodes on its faces, which is d over the free crystal's permittivity, both along its normal, is 45.8 mV m/N, along (x, y, z) = (0.66, 0.75, 0.00). The largest shear coefficient of any cut is 7.7 pC/N in size, with the field along (x, y, z) = (0.20, 0.98, 0.00), and the shear in a plane that contains the field. The crystal isn't polar, so an equal pressure on all sides gives no polarisation."]}, "run_times": {"this_property": ["r²SCAN DFPT Γ-point phonons, permittivity and Born charges with their ground state (21 atoms, 54 k-points, further k-points of its own for the field's response): 71 s on 16 vCPUs (AMD EPYC).", "r²SCAN single point with Berry-phase polarisation, 3 runs (21 atoms, 54 k-points): 15 to 16 s each on 4 vCPUs (AMD EPYC), summing to 46 s.", "r²SCAN single point with Berry-phase polarisation, 2 runs (21 atoms, 54 k-points): 15 to 16 s each on 16 vCPUs (AMD EPYC).", "Together these used 30 vCPU-minutes."]}}